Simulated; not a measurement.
{"formula": "Sr2Pt4AuSb3", "space_group": "P-4m2", "property": "plasma frequency and Fermi velocity", "method": {"name": "r²SCAN", "program": "The DFT code and BoltzTraP2 26.3.1", "known_error": "In our tests on 28 metals, its plasma frequencies missed the measured ones by 13% in the median and were mostly too high, most of all in the magnets Fe and FeSn, at 1.7 and 2.6 times the measured."}, "notes": ["BoltzTraP2 interpolated the bands from 228 irreducible k-points. The sums over the Fermi surface are at 300 K, without spin–orbit coupling. The plasma frequency is Drude's, unscreened. All electrons are taken to have one mean free path λ, which isn't calculated. Correlations that make electrons heavier are left out."], "values": {"plasma_frequency_eV": 4.35, "rms_fermi_velocity_1e5_m_per_s": 6.58, "resistivity_times_mean_free_path_1e-16_ohm_m2": 17.5, "lowest_plasma_frequency_eV": 3.25, "highest_plasma_frequency_eV": 4.81, "resistivity_times_mean_free_path_along_best_axis_1e-16_ohm_m2": 14.3, "resistivity_times_mean_free_path_along_worst_axis_1e-16_ohm_m2": 30.9}, "structure": {"cell": {"a": 4.68, "c": 10.419}, "sites": [["Sr", "2g", 0, 0.5, 0.2539], ["Pt", "1a", 0, 0, 0], ["Pt", "1b", 0.5, 0.5, 0], ["Pt", "2g", 0, 0.5, 0.6269], ["Au", "1c", 0.5, 0.5, 0.5], ["Sb", "1d", 0, 0, 0.5], ["Sb", "2g", 0, 0.5, 0.8743]], "relaxed_in": "r²SCAN", "starting_structure": "a calculated one from the Alexandria database"}, "ground_state": {"method": "r²SCAN", "program": "dft", "energy_above_hull_meV_per_atom": 1, "magnetic_order": "none"}, "notes_on_the_results": {"notes": ["The plasma frequency is 4.81 eV in the ab plane and 3.25 along c, with a root mean square of 4.35. On their own k-mesh, these sums have 0.38 states per eV and atom at the Fermi level.", "The resistivity times λ is 14.3 × 10⁻¹⁶ Ω m² in the ab plane and 30.9 along c, with a harmonic mean of 17.5."]}, "run_times": {"this_property": ["r²SCAN single point with band energies (10 atoms, 196 k-points, bands at 40 k-points): 22 s on 4 vCPUs (AMD EPYC).", "r²SCAN single point with band energies, 4 runs (10 atoms, 196 k-points): from 11 s (bands at 105 k-points) to 38 s (bands at 320 k-points) on 16 vCPUs (AMD EPYC), summing to 1.9 min.", "BoltzTraP2, band interpolation and Boltzmann transport, 3 runs (10 atoms, 6 bands): from 6 s (40 irreducible k-points) to 7 s (228 irreducible k-points) on 4 vCPUs (AMD EPYC), summing to 20 s.", "Together these used 33 vCPU-minutes."]}}